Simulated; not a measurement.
{"formula": "SrAg5Zn7", "space_group": "Imm2", "property": "optical response and colour of a metal", "method": {"name": "r²SCAN", "program": "dft", "known_error": "In our tests on 21 metals, its reflectance near 633 nm missed the measured one by 4 percentage points in the median, but by 19 to 28 in copper, TiN and AuAl₂, and in an earlier test by 38 in VN."}, "notes": ["The spectrum is that of independent particles, without local fields or spin–orbit coupling. The free electrons' damping isn't calculated, but taken as 0.1 eV. The transitions between bands are smeared by 0.1 eV, and their lifetimes, which would smooth peaks and dips, are left out.", "A reflectance is a flat surface's at normal incidence, and the colour is that of its mirror reflection in daylight. They and ε are means over polarisations. The film is free-standing and has that mean ε, and the sunlight is AM1.5G. The sphere is far smaller than the wavelength, and a value for a range is a mean over photon energy.", "r²SCAN puts the filled d bands of Ag too high, so any transitions from them begin too low, in a true metal by some tenths of an eV.", "The lowest plasmon is taken as the first energy at which ε₁ rises through zero with an ε₂ under 2, or under 5 if that zero is sharp. The strongest peak of energy loss can lie far higher. Over 8 eV ε₁ often grazes zero, so the plasmon can be many eV wide, and another zero could have counted. Its energy hasn't been tested against measurement."], "values": {"unscreened_plasma_energy_of_free_electrons_eV": 5.95, "least_unscreened_plasma_energy_over_polarisations_eV": 5.74, "polarisation_of_plasmon_and_onset": "none, as they are those of the mean ε", "lowest_plasmon_eV": 9.43, "interband_onset_eV": null, "reflectance_percent": {"450 nm": 73, "550 nm": 78, "633 nm": 82, "650 nm": 83}, "permittivity_at_633_nm": {"ε1": -19, "ε2": 9.3}, "interband_ε2": {"0.5 eV": 123, "0.75 eV": 65, "1 eV": 36, "1.25 eV": 22, "1.5 eV": 14, "2 eV": 8.7, "3 eV": 5.2, "5 eV": 4.3}, "plasmonic_quality_−ε1/ε2_at_633_nm": 2.0, "colour_CIELAB": {"L*": 91, "a*": 0, "b*": 4, "C*": 4}, "sunlight_absorbed_by_an_opaque_piece_percent": 17, "daylight_through_a_10_nm_film_percent": 33, "width_of_hyperbolic_range_eV": 0.0, "absorption_of_a_small_sphere_in_water_um2_per_um3": {"400 to 700 nm": 19, "700 to 1350 nm": 1.7}, "mean_interband_ε2_from_800_to_2500_nm": 44}, "structure": {"cell": {"a": 5.484, "b": 9.277, "c": 9.093}, "sites": [["Sr", "2a", 0, 0, 0], ["Ag", "2b", 0, 0.5, 0.2871], ["Ag", "8e", 0.2491, 0.2573, 0.7491], ["Zn", "2a", 0, 0, 0.3612], ["Zn", "2a", 0, 0, 0.6396], ["Zn", "2b", 0, 0.5, 0.7425], ["Zn", "4d", 0, 0.2674, 0.4992], ["Zn", "4d", 0, 0.3602, 0.007]], "relaxed_in": "r²SCAN", "starting_structure": "a calculated one from the Alexandria database"}, "ground_state": {"method": "r²SCAN", "program": "dft", "energy_above_hull_meV_per_atom": 99, "magnetic_order": "none"}, "notes_on_the_results": {"notes": ["The free electrons' plasma energy is 5.95 eV (6.1 along a, 5.7 along b and 6.0 along c). With the transitions between bands, the lowest plasmon lies at 9.43 eV, where the mean ε₁ rises through zero and ε₂, with the free electrons' part, is 1.4.", "The mean ε₂ of the transitions between bands is already over 1 at 0.3 eV, the lowest energy that is looked at, so no onset is given. A clear window, in which it stays under 1 just above the plasmon, is looked for only where the plasmon lies under 5 eV.", "At 633 nm, depending on the polarisation, it reflects 78% along a, 82% along b and 85% along c, a contrast of 7 points.", "The absorption of a small sphere of it in water has no strong, clear peak between 0.5 and 5 eV, but rises to 110 μm² per μm³ by 5 eV. The sphere's plasmon needs ε₁ near −3.5 and a small ε₂."]}, "run_times": {"this_property": ["r²SCAN single point with independent-particle optics (13 atoms, 256 k-points, 128-point k-mesh for the optics, 169 bands, k·p interpolation between the k-points): 4.5 min on 4 vCPUs (Intel Xeon)."]}}